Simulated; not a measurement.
{"formula": "LiSrFeF6", "space_group": "P2_1/c", "property": "phonon spectrum", "method": {"name": "harmonic phonons by finite displacements in r²SCAN+U", "program": "The DFT code for the forces and phonopy 4.13 for the interpolation, with our own scripts for the force constants and sums", "known_error": "In our tests of r²SCAN on magnetic insulators, mostly with a U, the highest optical frequency at Γ, without any longitudinal shift, was typically 1% from the measured one and at worst 35% (17 crystals), and the entropy, which lacks the spins' part, up to 22% too low (4)."}, "notes": ["The force constants are from frozen waves at 8 distinct wavevectors, on a superlattice that is at least 10 Å across.", "The LO–TO splitting is from Born charges and ε∞ found by perturbation theory with PBEsol+U, on the crystal as relaxed in PBEsol+U, with a U of 3.5 eV on Fe, so the longitudinal modes and the highest frequency are less sure than the rest.", "The optical frequencies at Γ are without the shift of the longitudinal modes.", "The sums over the modes are given whether or not the crystal survives to each temperature, and leave out anharmonicity, thermal expansion and the spins' part.", "An instability between the calculated wavevectors could be missed, as could a weak one to a uniform strain.", "The Debye temperature is that of a Debye spectrum with the same mean frequency, and can lie far from the usual one, which rests on the sound waves.", "The dispersion's lines are in the reciprocal axes of the conventional cell, and run from Γ up to the wave that doubles the primitive cell. A point with * is interpolated, which is least sure for the lowest branches, and can make a real mode imaginary. At ζ = 0 the longitudinal modes have their shift for that direction. Only the lowest and the highest modes are listed, and … stands for the rest.", "Wavevectors q are in the reciprocal axes of the conventional cell.", "The remaining notes are on the crystal's structure and ground state.", "In our tests on five chlorides and bromides, the gap in r²SCAN with a U was up to 1.5 eV too narrow. We have tested no fluoride, whose gap may be several eV too narrow.", "r²SCAN+U can choose the wrong magnetic order, or give one to a crystal that really has none."], "caution": "The crystal's structure or ground state is in some doubt; see the notes after the results.", "structure": {"cell": {"a": 5.306, "b": 8.696, "c": 10.228, "beta": 92.68}, "sites": [["Li", "4e", 0.2039, 0.0814, 0.2598], ["Sr", "4e", 0.2504, 0.7005, 0.5029], ["Fe", "4e", 0.2932, 0.0828, 0.7399], ["F", "4e", 0.0247, 0.0406, 0.8632], ["F", "4e", 0.11, 0.2331, 0.6393], ["F", "4e", 0.1293, 0.5861, 0.148], ["F", "4e", 0.3834, 0.2421, 0.3519], ["F", "4e", 0.4053, 0.5939, 0.8566], ["F", "4e", 0.5125, 0.5371, 0.363]], "relaxed_in": "r²SCAN+U (U = 2.5 eV on Fe)", "starting_structure": "a calculated one from the Materials Project"}, "values": {"has_imaginary_modes": false, "highest_frequency_cm-1": 602, "optical_frequencies_at_gamma_cm-1": [68, 73, 73, 79, 83, 83, 87, 88, 94, 100, 104, 104, 105, 114, 116, 118, 119, 120, 124, 125, 127, 133, 143, 149, 154, 157, 162, 163, 163, 168, 171, 179, 185, 188, 189, 192, 195, 198, 198, 200, 204, 205, 209, 215, 217, 225, 230, 230, 233, 239, 240, 248, 252, 261, 262, 263, 268, 271, 277, 278, 280, 296, 298, 298, 299, 316, 325, 327, 330, 345, 347, 351, 353, 357, 358, 360, 365, 371, 378, 381, 387, 392, 393, 395, 396, 441, 443, 444, 451, 466, 468, 471, 479, 485, 485, 488, 491, 494, 511, 537, 542, 543, 545, 555, 599], "highest_longitudinal_frequency_at_gamma_cm-1": 602, "frequencies_at_zone_boundary_cm-1": {"q = (0, 1/2, 0)": [41, 41, 62, 62, 75, 75, 84, 84, 86, 86, 92, 92, 100, 100, 104, 104, 106, 106, 119, 119, 121, 121, 128, 128, 139, 139, 145, 145, 153, 153, 163, 163, 175, 175, 181, 181, 183, 183, 191, 191, 203, 203, 206, 206, 210, 210, 214, 214, 227, 227, 228, 228, 252, 252, 257, 257, 263, 263, 268, 268, 278, 278, 285, 285, 296, 296, 297, 297, 322, 322, 329, 329, 345, 345, 350, 350, 360, 360, 363, 363, 380, 380, 383, 383, 395, 395, 399, 399, 444, 444, 457, 457, 466, 466, 484, 484, 488, 488, 496, 496, 524, 524, 538, 538, 546, 546, 585, 585], "q = (0, 0, 1/2)": [45, 45, 50, 50, 69, 69, 80, 80, 92, 92, 93, 93, 98, 98, 105, 105, 108, 108, 113, 113, 119, 119, 128, 128, 149, 149, 156, 156, 159, 159, 161, 161, 173, 173, 176, 176, 187, 187, 197, 197, 199, 199, 201, 201, 210, 210, 216, 216, 231, 231, 237, 237, 243, 243, 250, 250, 260, 260, 268, 268, 273, 273, 281, 281, 296, 296, 300, 300, 326, 326, 330, 330, 346, 346, 353, 353, 357, 357, 364, 364, 374, 374, 385, 385, 388, 388, 399, 399, 441, 441, 453, 453, 462, 462, 477, 477, 484, 484, 492, 492, 531, 531, 537, 537, 545, 545, 599, 599], "q = (0, 1/2, 1/2)": [49, 49, 63, 63, 68, 68, 72, 72, 87, 87, 95, 95, 98, 98, 108, 108, 113, 113, 114, 114, 128, 128, 134, 134, 137, 137, 139, 139, 157, 157, 159, 159, 175, 175, 183, 183, 184, 184, 192, 192, 202, 202, 205, 205, 210, 210, 212, 212, 226, 226, 230, 230, 252, 252, 254, 254, 264, 264, 268, 268, 274, 274, 283, 283, 297, 297, 297, 297, 325, 325, 329, 329, 346, 346, 349, 349, 360, 360, 363, 363, 382, 382, 382, 382, 396, 396, 396, 396, 447, 447, 448, 448, 478, 478, 484, 484, 489, 489, 494, 494, 528, 528, 531, 531, 548, 548, 582, 582], "q = (1/2, 1/2, 0)": [62, 62, 67, 67, 70, 70, 88, 88, 96, 96, 103, 103, 110, 110, 113, 113, 118, 118, 123, 123, 126, 126, 133, 133, 136, 136, 149, 149, 151, 151, 161, 161, 174, 174, 181, 181, 186, 186, 188, 188, 197, 197, 202, 202, 207, 207, 217, 217, 236, 236, 238, 238, 246, 246, 251, 251, 256, 256, 258, 258, 267, 267, 285, 285, 299, 299, 306, 306, 327, 327, 330, 330, 345, 345, 350, 350, 360, 360, 368, 368, 380, 380, 387, 387, 404, 404, 422, 422, 438, 438, 448, 448, 462, 462, 476, 476, 493, 493, 499, 499, 513, 513, 533, 533, 550, 550, 571, 571], "q = (1/2, 0, 1/2)": [64, 64, 72, 72, 87, 87, 93, 93, 94, 94, 102, 102, 105, 105, 110, 110, 112, 112, 120, 120, 121, 121, 128, 128, 137, 137, 142, 142, 155, 155, 160, 160, 174, 174, 178, 178, 189, 189, 192, 192, 195, 195, 204, 204, 205, 205, 215, 215, 230, 230, 242, 242, 246, 246, 254, 254, 257, 257, 263, 263, 275, 275, 282, 282, 300, 300, 304, 304, 327, 327, 329, 329, 344, 344, 350, 350, 357, 357, 363, 363, 380, 380, 395, 395, 404, 404, 420, 420, 439, 439, 442, 442, 465, 465, 470, 470, 494, 494, 497, 497, 523, 523, 541, 541, 544, 544, 565, 565], "q = (1/2, 1/2, 1/2)": [66, 66, 68, 68, 87, 87, 88, 88, 98, 98, 99, 99, 106, 106, 107, 107, 112, 112, 115, 115, 129, 129, 132, 132, 145, 145, 146, 146, 157, 157, 157, 157, 176, 176, 180, 180, 185, 185, 185, 185, 199, 199, 203, 203, 208, 208, 211, 211, 236, 236, 236, 236, 250, 250, 253, 253, 254, 254, 255, 255, 277, 277, 280, 280, 299, 299, 305, 305, 329, 329, 329, 329, 344, 344, 350, 350, 364, 364, 366, 366, 381, 381, 385, 385, 405, 405, 421, 421, 438, 438, 448, 448, 463, 463, 471, 471, 494, 494, 495, 495, 527, 527, 529, 529, 556, 556, 559, 559], "q = (1/2, 0, 0)": [68, 70, 72, 80, 81, 84, 86, 89, 91, 97, 98, 101, 105, 105, 109, 110, 110, 113, 121, 123, 124, 125, 126, 127, 135, 138, 142, 145, 152, 153, 154, 164, 176, 179, 179, 184, 185, 187, 188, 191, 199, 199, 200, 208, 209, 210, 211, 217, 229, 231, 241, 242, 243, 248, 252, 252, 256, 257, 260, 268, 273, 274, 277, 288, 299, 302, 304, 305, 326, 327, 330, 330, 342, 343, 350, 351, 357, 358, 359, 367, 374, 384, 392, 397, 405, 406, 418, 423, 433, 440, 440, 444, 459, 459, 479, 479, 491, 494, 499, 505, 513, 515, 528, 542, 545, 556, 566, 571]}, "dispersion_cm-1": {"(ζ, 0, 0)": {"ζ = 0": [0, 0, 0, 68, 73, 73, 79, 83, 83, 87, 91, 94, 100, 104, 105, 105, 114, "…", 541, 545, 554, 583, 599], "ζ = 1/4*": [44, 45, 71, 75, 75, 85, 86, 89, 90, 95, 99, 100, 104, 104, 106, "…", 542, 545, 555, 573, 580], "ζ = 1/2": [68, 70, 72, 80, 81, 84, 85, 89, 91, 97, 98, 101, 105, 105, 109, "…", 542, 545, 556, 566, 571]}, "(0, ζ, 0)": {"ζ = 0": [0, 0, 0, 68, 73, 73, 79, 83, 83, 88, 88, 94, 100, 104, 105, 105, 114, "…", 541, 543, 555, 583, 599], "ζ = 1/4*": [22, 32, 45, 58, 75, 77, 79, 83, 85, 88, 92, 94, 96, 101, 104, "…", 543, 544, 554, 583, 592], "ζ = 1/2": [41, 41, 61, 61, 75, 75, 84, 84, 86, 86, 92, 92, 100, 100, 104, 104, 106, 106, 119, 119, 121, 121, 128, 128, 139, 139, 145, 145, 153, 153, "…", 496, 496, 524, 524, 538, 538, 546, 546, 585, 585]}, "(0, 0, ζ)": {"ζ = 0": [0, 0, 0, 68, 73, 73, 79, 83, 83, 87, 91, 94, 104, 105, 105, 105, 114, "…", 541, 545, 553, 594, 599], "ζ = 1/4*": [24, 26, 37, 62, 68, 77, 78, 83, 84, 93, 94, 96, 97, 98, 104, "…", 541, 545, 549, 596, 600], "ζ = 1/2": [45, 45, 50, 50, 69, 69, 80, 80, 92, 92, 93, 93, 98, 98, 105, 105, 108, 108, 113, 113, 119, 119, 128, 128, 149, 149, 156, 156, 159, 159, "…", 492, 492, 531, 531, 537, 537, 545, 545, 599, 599]}}, "density_of_states": {"bin_width_cm-1": 40, "percent_of_modes": [0, 5, 13, 10, 10, 10, 10, 5, 8, 8, 3, 5, 5, 5, 2, 0]}, "mean_frequency_cm-1": 271, "mean_frequency_by_element_cm-1": {"Li": 347, "Sr": 136, "Fe": 283, "F": 278}, "debye_temperature_of_the_mean_frequency_K": 519, "widest_gap_cm-1": 8, "branch_groups": [{"branches": 64, "range_cm-1": [0, 288], "kinetic_energy_percent": {"F": 65, "Sr": 18, "Fe": 11}}, {"branches": 24, "range_cm-1": [296, 425], "kinetic_energy_percent": {"F": 75, "Li": 18}}, {"branches": 20, "range_cm-1": [433, 602], "kinetic_energy_percent": {"F": 63, "Fe": 18, "Li": 18}}], "zero_point_energy_meV_per_atom": 50.3, "vibrational_free_energy_meV_per_atom": {"50 K": 50, "100 K": 48, "200 K": 36, "298 K": 15, "600 K": -89, "1000 K": -285}, "vibrational_entropy_J_per_K_mol_atoms": {"50 K": 1.9, "100 K": 6.7, "200 K": 16.6, "298 K": 24.5, "600 K": 40.4, "1000 K": 52.8}, "isochoric_heat_capacity_J_per_K_mol_atoms": {"50 K": 4.1, "100 K": 10.4, "200 K": 18.0, "298 K": 21.2, "600 K": 23.9, "1000 K": 24.5}, "isochoric_specific_heat_at_298_K_J_per_g_K": 0.721, "mean_on_site_force_constant_N_per_m": {"Li": 54, "Sr": 121, "Fe": 358, "F": 109}, "rms_displacement_along_one_axis_at_298_K_Å": {"Li": 0.132, "Sr": 0.093, "Fe": 0.089, "F": 0.122}, "rms_displacement_along_one_axis_at_0_K_Å": {"Li": 0.09, "Sr": 0.042, "Fe": 0.042, "F": 0.067}, "rms_displacement_by_axis_at_298_K_Å": {"Li": {"a": 0.119, "b": 0.124, "c": 0.152}, "Sr": {"a": 0.094, "b": 0.096, "c": 0.089}, "Fe": {"a": 0.083, "b": 0.089, "c": 0.094}, "F": {"a": 0.118, "b": 0.118, "c": 0.13}}}, "ground_state": {"method": "r²SCAN+U", "program": "dft", "energy_above_hull_meV_per_atom": 0, "magnetic_order": "antiferromagnetic", "kind_of_order_is_decided_in_this_method": false}, "notes_on_the_results": {"notes": ["The zone's boundary is listed only where a wave doubles the cell. The softest mode there has 49% of its kinetic energy on F, 28% on Sr and 20% on Fe. F moves furthest.", "The forces are those of its calculated antiferromagnetic order at 0 K.", "The remaining notes are on the crystal's structure and ground state.", "The magnetic order is undecided, since the lowest states are too close to rank with confidence."]}, "run_times": {"this_property": ["r²SCAN+U single point, 247 runs (spin-polarised): from 16 s (36 atoms, 32 k-points) to 2.7 min (72 atoms, 16 k-points) on 16 vCPUs, summing to 3.7 h.", "PBEsol+U single point (36 atoms, 24 k-points, spin-polarised): 27 s on 4 vCPUs (AMD EPYC).", "PBEsol+U single point (36 atoms, 90 k-points, spin-polarised): 53 s on 16 vCPUs (Intel Xeon).", "PBEsol+U relaxation (36 atoms, 24 k-points, spin-polarised, 4 steps): 14 s on 16 vCPUs (AMD EPYC).", "PBEsol+U single point with band energies, 2 runs (36 atoms, 90 k-points, spin-polarised): 36 s (bands at 37 k-points) and 77 s (bands at 76 k-points) on 16 vCPUs (AMD EPYC).", "PBEsol+U DFPT permittivity and Born charges with their ground state (36 atoms, 24 k-points, further k-points of its own for the field's response, spin-polarised): 42 s on 16 vCPUs (AMD EPYC).", "phonopy, phonon spectrum and thermal properties from given force constants (36 atoms): 30 s on 4 vCPUs (Intel Xeon).", "phonopy, phonon density of states from given force constants (36 atoms): 5 s on 4 vCPUs (AMD EPYC).", "phonopy, phonon dispersion from given force constants (36 atoms): 2 s on 4 vCPUs (Intel Xeon).", "Together these used 61 vCPU-hours."]}}